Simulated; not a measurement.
{"defect": "a dangling bond on Si, backed by two Si and one O", "passivant": "Cl", "place": "0.6 Å into the Si from interface 2, the lower (001) face of Si under Al₂O₃", "stack": "Al₂O₃ on Si(001)", "series": ["one dangling bond's passivants (at H120, a dangling bond on Si, backed by two Si and one O) in a stack of Al₂O₃ on Si(001), by the passivant", "Cl on the dangling bonds in a stack of Al₂O₃ on Si(001)"], "model": "The clean cell has 255 atoms and is 10.9 × 10.9 Å in the plane. It repeats 17 Å of Si and 15 Å of amorphous Al₂O₃, with no vacuum. The cell is a periodic stack of 17 Å of Si(001), at its own r²SCAN lattice in the plane, and 15 Å of amorphous Al₂O₃, of about 3.2 g/cm³. The channel's two faces have 24 Si–O and 4 Si–H bonds, and 2 Si–Si between their own atoms. The film has just enough oxygen to close every shell. The learned potentials NEP89 and PET-MAD melted the film and cooled it over about 110 ps, with restraints that kept the faces' chosen bonds, the layers and a small dipole, and kept it from crystallising. It was chosen from several such quenches for a clean gap and a weak field in the channel, in r²SCAN. r²SCAN made and undid 12 defects in it, to let it settle, and relaxed its atoms and its period. A real interface has many local structures, and this is only one model. The disorder of so small a cell leaves a built-in field of about 0.7 V/nm in the film, in HSE06, which shifts its levels with depth.", "method": "Plane-wave PAW DFT in our DFT code, with waves that fade out about a cutoff of 510 eV and end at 561, the one k-point (¼, ¼, ¼) and 0.01 eV of Gaussian smearing. The meta-GGA r²SCAN and the screened hybrid HSE06 each relaxed all the atoms, at a fixed lattice. The learned potential PET-MAD, which knows no charge, relaxed 11 starts of the bare defect and 40 with the passivant, and proposed their forms. Rough neutral single points, and then the relaxed states' orbitals, suggested which charges could be stable with the Fermi level between about -1.6 and 2.0 eV on HSE06's scale below. No charge past ±4 was tried, nor past ±2 in a cell that differs from the clean one only by an O atom or an added H. r²SCAN relaxed the likeliest forms, and any that were built by rule, with the charge +1, 0 or −1 when bare and 0 with the passivant. In each charge that the passivated one held, it also relaxed any new form among the lowest two that another learned potential found from those forms and 32 or more distortions. For the passivated defect that search had two rounds, whose starts and forms are counted together, repeats included. The second had more and other distortions, and handed up to twice as many forms to r²SCAN. HSE06 relaxed the lowest of them, and further starts. Each charge's lowest state was then solved again with a free spin and a search for lower electronic states. A charge counts only if it stays at the defect, and its periodic images are removed by this study's own solution of Komsa and Pasquarello's model for layered dielectrics. The single points are only of the charges that HSE06 holds. So small a cell can't show a shallow level. A layer's band edges are calculated apart, in the same functional on a k-mesh, and lined up by the potential at its inner atoms. They are the bulk material's, and lack a thin layer's confinement, though a monolayer's are those of the lone sheet. A crystal's have r²SCAN's shift from spin–orbit coupling, which nothing else has, and a glass's lie in the tails of its bands. No energy has vibrations or temperature.", "known_errors": "Against 10 measured activation energies of H₂'s reaction with dangling bonds and of the H's loss, with zero-point terms, HSE06 was 0.35 eV off on average (16% of their size). That missed our marks, but beat predicting no change between like cases. The others' mean misses were: HISS 0.36 eV (17%), r²SCAN 0.39 eV (18%). At the Si and Ge of a channel, its barriers counted from H₂ in the gas were on average 0.33 eV too low (21%), and its energies to free an H atom 0.48 eV too high (18%). Some of the measured barriers count from H₂ dissolved in the oxide, which could move that first error by 0.1 eV (6%) either way. Those are all in Si, SiGe, SiC or SiO₂, and no other material's, passivant's or step's energy was checked. r²SCAN's anharmonic X–H stretches were on average 2.6% from 12 measured ones, some of them on free surfaces. That failed our check, as it did no better between like cases than predicting no change. Against 10 measured levels of dangling bonds at Si and SiC under SiO₂, HSE06 was 0.58 eV off on average (28% of the gap). That failed our check, as it did no better between like cases than predicting no change. On Si its +1/0 levels were on average 0.31 eV too low (28%), and its 0/−1 levels 0.13 eV too high (12%). On SiC those of a C adatom over a second-layer C, which may not be the measured centre, were 2.01 eV too high (62%). Against 46 measured levels of main-group defects in bulk crystals, placed in the middle of such stacks' channels, HSE06 gave a value for 43, and was 0.13 eV off on average (7% of the gap). That missed our marks, but beat predicting no change between like cases. Against 24 measured levels of transition metals placed likewise, HSE06 was 0.18 eV off on average (13% of the gap). That passed our check. Against 9 measured levels in insulators, which are less surely assigned, HSE06 gave a value for 7, and was 0.54 eV off on average (8% of the insulator's calculated gap), mostly too low. That missed our marks, but beat predicting no change between like cases. Against 36 measured valence offsets at insulators, HSE06 was 0.73 eV off on average (36% of their size), mostly too low. That missed our marks, but beat predicting no change between like cases. HSE06's isotropic hyperfine couplings were a median of 22% from 9 measured ones. That missed our marks, but beat predicting no change between like cases. This stack's HSE06 barrier for holes from Si into amorphous Al₂O₃, as a mean over its interfaces, is 0.44 eV (14%) under the median of 4 laboratories' measurements, which span 0.8 eV. This stack's HSE06 barrier for electrons from the valence edge of Si into amorphous Al₂O₃, as a mean over its interfaces, is 0.74 eV (22%) under the median of 2 laboratories' measurements. A 4×4 k-mesh moved r²SCAN's formation energies of seven defects by up to 0.03 eV (about 1%) in a stack on Si that is 12 Å wide, and a Si vacancy's by 0.18 eV (about 5%) in one of 11 Å. The search for forms had one round unless the method says two, and it can miss a lower one, above all in a glass. After one round, a harder search put some charge over 0.1 eV lower in r²SCAN in 18 of 70 random defects, by 0.55 eV on average (19% of those formation energies) and up to 1.3. After two, a third round did so in 8 of 50 others, by 0.47 eV on average (23% of those formation energies) and up to 1.0. A state with fewer than two unpaired electrons had our DFT code's light search for lower electronic states, and its standard one lowered none of 180 such states. In 139 defects, VASP's r²SCAN levels on the same structures differed by 0.02 eV on average (0.8% of the first layer's HSE06 gap). In 73 cases drawn at random, a wider search from another seed found a passivated form over 0.1 eV lower in r²SCAN for 21, by up to 3.44 eV (74% of its binding energy). In 69 cases, VASP's r²SCAN binding energy on the same structures differed by 0.03 eV on average (0.5%).", "notes": ["The stack was built round an H atom at this site, so a larger passivant may have less room than one that was there as the insulator grew.", "In each charge the search preferred forms in which the passivant stays as a cap on that atom. One with other bonds can be lower.", "Bare: In charge 0 the atoms ended in different forms in HSE06 and r²SCAN, so part of their difference is one of structure.", "With the passivant: No other charge was run, as no form had an orbital at the defect that could take one in that range. This cell can't show a shallow level."], "conventions": "Edges, levels and orbitals count from each functional's own valence edge of Si, where that layer comes nearest to the bare defect. A built-in field makes that edge vary with depth, which moves any energy that changes the charge. A binding energy is what it takes to remove the passivant, and a reaction energy is negative where passivation gives energy off. An energy at an edge or at mid-gap has the Fermi level there in Si, and each defect in its lowest held charge. Atoms keep their numbers in the clean stack, added ones follow those, and z runs across the layers. Each near atom is at its periodic image nearest the defect, so a bond may cross the cell's edge. An IAO charge is an atom's charge in our DFT code's intrinsic atomic orbitals.", "band_edges_eV": {"HSE06": {"Si": {"valence": 0.0, "conduction": 1.13}, "amorphous Al₂O₃": {"valence": -3.43, "conduction": 2.01}}, "HISS": {"Si": {"valence": 0.0, "conduction": 1.41}, "amorphous Al₂O₃": {"valence": -3.88, "conduction": 2.63}}, "TASK": {"Si": {"valence": 0.0, "conduction": 1.0}, "amorphous Al₂O₃": {"valence": -3.11, "conduction": 3.01}}, "r²SCAN": {"Si": {"valence": 0.0, "conduction": 0.76}, "amorphous Al₂O₃": {"valence": -2.83, "conduction": 1.54}}, "G₀W₀ from HSE06, in the bulk crystal, on HSE06's scale, with no like correction to the defect's levels": {"known_error": "G₀W₀'s edges aren't shown to be better than the hybrids'. It has no vertex terms or vibrations, its gap of Si is 1.41 eV, or 26% over the 1.12 measured at room temperature, and a start from r²SCAN made seven crystals' gaps 6 to 15% narrower.", "Si": {"valence": -0.55, "conduction": 0.86}}}, "binding_energy_eV": {"against a free Cl atom": {"with both in charge 0": {"HSE06": 4.12, "HISS": 4.18, "r²SCAN": 4.25}, "at the valence edge": {"HSE06": 3.82, "HISS": 3.78, "r²SCAN": 4.25}, "at mid-gap": {"HSE06": 4.07, "HISS": 4.18, "r²SCAN": 4.15}, "at the conduction edge": {"HSE06": 3.5, "HISS": 3.55, "r²SCAN": 3.77}}}, "reaction_energy_at_mid-gap_eV": {"exchanging atoms with Cl₂ molecules": {"HSE06": -2.76, "HISS": -2.98, "r²SCAN": -2.85}, "from HCl, giving off 1/2 H₂": {"HSE06": -1.78, "HISS": -1.96, "r²SCAN": -1.89}}, "effect on the gap of Si": {"bare, it has a deep level in the gap; with the passivant, it is neutral across the gap": ["HSE06", "HISS", "r²SCAN"]}, "lowest_held_charges_as_the_Fermi_level_rises_through_that_gap": {"bare": {"HSE06": ["+1", "0", "−1"], "HISS": ["+1", "0", "−1"], "TASK": ["+1", "0", "−1"], "r²SCAN": ["0", "−1"]}, "passivated": {"HSE06": ["0"], "HISS": ["0"], "r²SCAN": ["0"]}}, "charge_transition_levels_eV": {"bare": {"+1/0": {"HSE06": 0.31, "HISS": 0.41, "TASK": 0.02, "r²SCAN": 0.0}, "0/−1": {"r²SCAN": 0.28}}, "passivated": "No deep level was found."}, "agreement_of_the_functionals": {"spread_of_the_binding_energy_at_mid-gap": "0.11 eV, or 3% of HSE06's binding energy", "all_give_the_reaction_with_the_elements_one_sign": true, "all_give_one_effect_on_the_gap": true}, "bare_at_mid-gap_in_HSE06": [{"charge": "−1", "net_spin_moment_mu_B": 0, "atoms": [{"atom": "Si2", "bonds_angstrom": {"O116": 1.956, "Si10": 2.356, "Si9": 2.423}, "bond_angles_degrees": [99.6, 102.7, 105.2], "iao_charge": 0.13, "iao_charge_in_the_clean_stack": 0.67}, {"atom": "Al132", "bonds_angstrom": {"O236": 1.829, "O164": 1.852, "O178": 1.899, "O198": 1.911, "O201": 1.945}, "iao_charge": 1.3, "iao_charge_in_the_clean_stack": 1.29}, {"atom": "O186", "bonds_angstrom": {"Al212": 1.76, "Al174": 1.781, "Al168": 2.15}, "bond_angles_degrees": [87.3, 110.5, 162.2], "iao_charge": -0.9, "iao_charge_in_the_clean_stack": -0.9}, {"atom": "O152", "bonds_angstrom": {"Al145": 1.751, "Al162": 1.832, "Al172": 1.845}, "bond_angles_degrees": [94.4, 109.8, 142.2], "iao_charge": -0.91, "iao_charge_in_the_clean_stack": -0.87}, {"atom": "Al253", "bonds_angstrom": {"O247": 1.76, "O165": 1.81, "O147": 1.823, "O116": 1.871}, "bond_angles_degrees": [91.1, 101.3, 113.8, 115.8, 115.8, 119.9], "iao_charge": 1.35, "iao_charge_in_the_clean_stack": 1.37}, {"atom": "O227", "bonds_angstrom": {"Al181": 1.768, "Al226": 1.775, "Al162": 1.941}, "bond_angles_degrees": [105.8, 115.3, 135.6], "iao_charge": -0.9, "iao_charge_in_the_clean_stack": -0.88}], "new_bonds_angstrom": {"O116–Al253": 1.87}, "broken_bonds_angstrom": {"Al132–O186": 2.41, "O152–Al253": 2.95, "O227–Al253": 3.24}, "largest_move_of_a_host_atom_angstrom": {"within 5 Å": 1.01, "beyond": 0.24}, "localised_orbitals": [{"eV": -0.06, "spin": "both", "filling": 1.0, "share_on_the_near_atoms": 0.75, "largest_shares": {"Si2": 0.41, "Si10": 0.1, "Si9": 0.06}}], "included_correction_for_periodic_images_eV": -0.04}], "passivated_in_HSE06": [{"charge": "0", "net_spin_moment_mu_B": 0, "atoms": [{"atom": "Cl256", "bonds_angstrom": {"Si2": 2.146}, "iao_charge": -0.19}, {"atom": "Si2", "bonds_angstrom": {"O116": 1.64, "Cl256": 2.146, "Si10": 2.307, "Si9": 2.327}, "bond_angles_degrees": [98.7, 103.9, 110.3, 110.6, 115.9, 117.1], "iao_charge": 0.82, "iao_charge_in_the_clean_stack": 0.67}], "new_bonds_angstrom": {"Si2–Cl256": 2.15}, "largest_move_of_a_host_atom_angstrom": {"within 5 Å": 0.17, "beyond": 0.08}, "included_correction_for_periodic_images_eV": 0.0, "near_atoms_angstrom": {"Cl256": [0.64, -0.55, -0.66], "Si2": [-0.64, 0.55, 0.66], "O116": [-1.7, 1.57, -0.06], "Si10": [0.98, 1.74, 1.8], "Si9": [-1.78, -1.09, 1.84], "O147": [-1.6, -0.12, -2.31], "Al145": [-0.39, -1.3, -3.03], "O125": [2.33, 2.67, -1.09], "Si21": [2.37, 0.22, 2.96], "Al253": [-1.27, 1.31, -3.4], "Si7": [1.95, 3.32, 0.32], "O217": [1.33, -1.59, -3.38], "Si3": [-2.92, 2.66, 0.36], "O179": [2.46, 0.87, -3.18], "O123": [2.56, -2.96, -1.29], "Si5": [2.86, -3.09, 0.29], "Si20": [-0.44, 3.05, 3.13], "O124": [4.34, 0.27, -0.96], "Si17": [-3.18, 0.25, 3.17]}}], "higher_forms_with_the_passivant": {"charge 0": {"HSE06": [{"eV_higher": 0.26, "net_spin_moment_mu_B": 0, "new_bonds_angstrom": {"Si2–Cl256": 2.09, "O116–Al253": 2.0}, "broken_bonds_angstrom": {"Al132–O186": 2.37, "O152–Al253": 2.83, "O227–Al253": 3.18}}], "r²SCAN": [{"eV_higher": 0.18, "net_spin_moment_mu_B": 0, "new_bonds_angstrom": {"Si2–Cl256": 2.09, "O116–Al253": 1.99}, "broken_bonds_angstrom": {"Al132–O186": 2.43, "O152–Al253": 2.82}}]}}, "run_times": ["r²SCAN relaxation in our DFT code, 14 runs (254 to 255 atoms): 63 to 571 s each on 16 vCPUs (AMD EPYC, Intel Xeon).", "search of the defect's forms with the learned potential PET-MAD, 3 runs (254 to 255 atoms): 265 to 393 s each on 16 vCPUs (AMD EPYC).", "r²SCAN single point with a search for lower states in our DFT code, 5 runs (254 to 255 atoms): 123 to 376 s each on 16 vCPUs (AMD EPYC, AMD EPYC 9755, Intel Xeon).", "r²SCAN rough single points on the proposed forms in our DFT code, 4 runs (254 to 255 atoms): 79 to 169 s each on 16 vCPUs (AMD EPYC, AMD EPYC 9755, Intel Xeon, Intel Xeon Platinum 8488C).", "HSE06 relaxation in our DFT code, 3 runs (255 atoms): 289 to 413 s each on 16 vCPUs (AMD EPYC).", "HSE06 single point with a search for lower states in our DFT code, 2 runs (255 atoms): 433 to 1,746 s each on 32 vCPUs (AMD EPYC, Intel Xeon).", "HSE06 relaxation in our DFT code, 4 runs (254 atoms): 17 to 23 s each on one H200.", "HSE06 single point with a search for lower states in our DFT code, 3 runs (254 atoms): 29 to 40 s each on one H200.", "HISS single point with a search for lower states in our DFT code, 3 runs (254 atoms): 46 to 69 s each on one H200.", "HISS single point with a search for lower states in our DFT code, 2 runs (255 atoms): 512 to 2,200 s each on 32 vCPUs (AMD EPYC, Intel Xeon).", "TASK single point with a search for lower states in our DFT code, 4 runs (254 to 255 atoms): 87 to 234 s each on 16 vCPUs (AMD EPYC, Intel Xeon).", "relaxations with a learned potential, and not DFT, 2 runs (255 atoms): 7 to 11 s each on one shared H100."]}